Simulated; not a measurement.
{"formula": "AgCuHgSiSe4", "space_group": "I-4", "property": "point defect", "of": {"defect": "F on Se's site"}, "method": {"name": "DD-RSH-CAM supercell at one k-point, with the atoms held where r²SCAN left them after a search in PBEsol, and corrected for its size", "program": "VASP 6.6.1, with our DFT code for the band gap and the permittivities, and pydefect 0.10.1 for the correction", "known_error": "Seventeen donors' levels were 0.19 eV from measured ones on average, but the six deeper than 0.1 eV were 0.4 off and the worst 1.7."}, "notes": ["Those differ slightly, which adds to the error of any difference between the runs, and can by itself fail a check.", "A shallow level's depth isn't the hybrid's own, since the model takes its mass and permittivity from the study in r²SCAN.", "The remaining notes are on the crystal's structure and ground state.", "r²SCAN puts Cu's and Ag's filled d levels too high, so such a compound's gap is typically 0.6 to 1.1 eV too narrow, and can close."], "caution": "Some of these results are doubtful; see the notes after them.", "values": {"host_band_gap_eV": 1.12, "stable_charges": [1, 0], "transition_levels": [{"charges": "+1/0", "above_valence_band_eV": 1.12, "below_conduction_band_eV": 0.0, "kind": "shallow donor"}]}, "structure": {"cell": {"a": 5.864, "c": 11.209}, "sites": [["Ag", "2a", 0, 0, 0], ["Cu", "2b", 0, 0, 0.5], ["Hg", "2c", 0, 0.5, 0.25], ["Si", "2d", 0, 0.5, 0.75], ["Se", "8g", 0.2034, 0.2641, 0.6251]], "relaxed_in": "r²SCAN", "starting_structure": "a calculated one from the Open Quantum Materials Database"}, "ground_state": {"method": "r²SCAN", "program": "our DFT code", "energy_above_hull_meV_per_atom": 8, "magnetic_order": "none"}, "notes_on_the_results": {"notes": ["Charges from +1 to −1 were calculated, in a supercell of 48 atoms whose images lie 10.8 Å apart. There, at one mean-value k-point, away from Γ, VASP relaxed ten defect structures with PBEsol, and then, with r²SCAN, the best at each charge that the defect held. A relaxation stops, often at its first step in the second functional, once it is predicted to gain under 4 meV more in the first or 8 meV in the second, and that gain is counted. One that runs out of steps may have up to 50 meV left. The size correction (after Kumagai and Oba) uses a static permittivity of 11.9 to 18.4 by axis, from our DFT code's perturbation theory with r²SCAN. That functional gives this crystal a direct gap of only 0.17 eV, so the permittivity is a rough one, from a coarse k-mesh that avoids the points of high symmetry.", "VASP then ran DD-RSH-CAM on two of the defect's structures and on the perfect cell, with the atoms held. Those are the states that were stable in r²SCAN or might become so, and the hybrid hasn't tested any other charge. The valence-band top is the perfect cell's highest level, moved by r²SCAN's step from its k-point to the true top, and the gap of 1.1 eV is DD-RSH-CAM's by our DFT code. These values leave out spin–orbit coupling, which narrows the ground state's gap by 0.04 eV. DD-RSH-CAM's share of exact exchange falls from 100% at short range to 8% at long range, which is the inverse of the crystal's electronic permittivity, and is half way between at 0.4 Å. In our tests DD-RSH-CAM gives Cu₂O its measured gap, but makes those of CuCl, CuBr and CuI 0.5 to 0.8 eV too wide.", "As the Fermi level rises through the gap, the defect's charge goes from +1 to 0. (+1/0) is shallow: no deeper state of its electron was found, and a hydrogen-like model with a calculated band mass of 0.095 free-electron masses binds it by under 0.01 eV. No negative state was found to be stable in the gap (though the crossing (+1/−1) lies only 0.03 eV inside the conduction band).", "Counting from the valence-band top, the study from r²SCAN's energies, in HSE06's gap of 0.8 eV, has (+1/−1) at 0.80 eV. That puts (+1/−1) 0.05 eV below HSE06's conduction-band bottom.", "At a charge of +1, it has 1 Si at 1.61 Å, where Se had 1 Si at 2.30 Å, 1 Cu at 2.41 Å, 1 Ag at 2.63 Å and 1 Hg at 2.72 Å (of which 1 Ag is now 3.65 Å away, 1 Cu is now 3.48 Å away and 1 Hg is now 3.68 Å away), and lies 0.8 Å off the site.", "At a charge of −1, DD-RSH-CAM leaves a force of 0.8 eV/Å, net of any in the perfect cell, on an atom of a localised state that misses being stable by 0.07 eV, so that state might gain up to some tenths of an eV by relaxing.", "With so narrow a gap in r²SCAN the bands are far from parabolic, so the band mass is rough, and so is a shallow level's depth. Only the nearest neighbours are listed, so longer bonds may be left out."]}, "run_times": {"this_property": ["Our DFT code, r²SCAN DFPT permittivity and Born charges with their ground state (8 atoms, 200 k-points, 12×12×12 k-mesh for the density and further k-points of its own for the field's response): 3.5 min on 16 vCPUs (AMD EPYC).", "Our DFT code, RPA@r²SCAN dielectric matrix at one q-point with its ground state (8 atoms, 4 k-points, 804 empty bands, 150 eV screening cutoff): 19 s on 16 vCPUs (AMD EPYC).", "Our DFT code, DD-RSH-CAM single point (8 atoms, 75 k-points): 65 s on 16 vCPUs (AMD EPYC).", "Our DFT code, DD-RSH-CAM's screened stand-in single point with band energies (8 atoms, 75 k-points, bands at 2 k-points): 59 s on 16 vCPUs (AMD EPYC).", "Our DFT code, r²SCAN single point (8 atoms, 4×4×4 k-mesh): 10 s on 4 vCPUs (AMD EPYC).", "Our DFT code, HSE06 single point with band energies, 2 runs (8 atoms, 75 k-points): 58 s (bands at 2 k-points) and 87 s (bands at 3 k-points) on 16 vCPUs (AMD EPYC).", "Our DFT code, HSE06 single point (8 atoms, 75 k-points): 43 s on 16 vCPUs (AMD EPYC).", "Our DFT code, r²SCAN single point with band energies (8 atoms, 5×5×5 k-mesh, bands at 4 k-points): 13 s on 4 vCPUs (AMD EPYC).", "Our DFT code, r²SCAN DFPT permittivity and Born charges with their ground state (8 atoms, 4×4×4 k-mesh): 3.9 min on 16 vCPUs (AMD EPYC).", "Our DFT code, r²SCAN DFPT Γ-point phonons with their ground state (8 atoms, 4×4×4 k-mesh): 9.1 min on 16 vCPUs (AMD EPYC).", "pydefect, finite-size charge corrections, 11 runs: 2 to 3 s each on 4 vCPUs (AMD EPYC), summing to 29 s.", "Its runs, timed or not, include those on the perfect crystal, and the semilocal search for the defect's structures."]}}